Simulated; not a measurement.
{"formula": "K4NaCe3S8", "space_group": "R-3m", "property": "relaxed structure and formation energy", "method": {"name": "r²SCAN+rVV10", "program": "dft", "known_error": "On compounds with a large volume per atom in our tests, it missed measured formation enthalpies by 0.06 eV per atom and volumes by 1.7% on average. Its competing phases and elements may have used any of our builds. Put on one zero, their energies agreed within 0.13 meV per atom in nine of ten, but about one magnetic run in fifty ended in another state."}, "notes": ["A learned potential took the relaxation's first steps, and DFT finished it. No distortion of lower symmetry was looked for, except any that an order of spins or orbitals brings, so the crystal may be unstable against one.", "The hull is built from a list of measured and predicted phases of these elements, in the same method. Most of those were relaxed by a learned potential and then loosely by DFT, which in a few left the potential's cell as it was.", "The states at the Fermi level are averaged over about 0.1 eV.", "A label such as K1 counts that element's sites, in the structure's order.", "The formation energy is relative to bcc K, bcc Na, fcc Ce and orthorhombic S₈.", "Our list of phases has no other structure of this formula, so none was compared.", "r²SCAN leaves the 4f electron of trivalent Ce at the Fermi level, which can make an insulator a metal. A partly filled 4f shell has several states in r²SCAN, and a calculation can end in one that is up to 0.1 eV per atom above the lowest.", "r²SCAN+rVV10 can give a metal moments that are too large, or that the real one lacks, and can choose the wrong order.", "The moment on Ce is the spin alone, without the orbital moment, which opposes the spin and is usually larger."], "caution": "Some of these results are doubtful; see the notes after them.", "structure": {"cell": {"a": 8.281, "c": 21.626}, "sites": [["K", "3a", 0, 0, 0], ["K", "9e", 0.5, 0, 0], ["Na", "3b", 0, 0, 0.5], ["Ce", "9d", 0.5, 0, 0.5], ["S", "6c", 0, 0, 0.2364], ["S", "18h", 0.1583, 0.8417, 0.0988]], "relaxed_in": "r²SCAN+rVV10", "before_relaxation": {"source": "a calculated one from the Alexandria database", "space_group": "R-3m", "cell": {"a": 8.361, "c": 21.868}, "sites": [["K", "3a", 0, 0, 0], ["K", "9e", 0.5, 0, 0], ["Na", "3b", 0, 0, 0.5], ["Ce", "9d", 0.5, 0, 0.5], ["S", "6c", 0, 0, 0.2352], ["S", "18h", 0.1571, 0.8429, 0.0997]]}}, "values": {"formation_energy_eV_per_atom": -1.904, "energy_above_hull_meV_per_atom": 13, "cohesive_energy_eV_per_atom": 4.56, "band_gap_eV": 0.0, "states_at_fermi_level_per_eV_per_atom": 0.92, "unenhanced_sommerfeld_coefficient_mJ_per_K2_per_mol_of_atoms": 2.16, "density_g_per_cm3": 3.32, "volume_Å3_per_atom": 26.76, "magnetic_order": "antiferromagnetic", "kind_of_order_is_decided_in_this_method": false, "net_moment_μB_per_formula_unit": 0.0, "dimensions_of_bonding": 3, "is_polar": false, "nearest_neighbours_Å": {"Ce–S": 2.76, "Na–S": 2.91, "K–S": 3.12}, "neighbours": {"K1": "6 S at 3.12 Å [KS₆ octahedron, angles 78 to 102°]", "K2": "6 S (2 at 3.18 and 4 at 3.25 Å) [KS₆ octahedron, angles 80 to 100°]", "Na": "6 S at 2.91 Å [NaS₆ octahedron, angles 83 to 97°]", "Ce": "6 S (4 at 2.76 and 2 at 2.83 Å) [CeS₆ octahedron, angles 84 to 96°]", "S1": "3 Ce at 2.83 Å and 3 K at 3.18 Å", "S2": "2 Ce at 2.76 Å, 1 Na at 2.91 Å and 3 K (1 at 3.12 and 2 at 3.25 Å)"}, "lowest_mixture_of_other_formulas": [{"formula": "K3NaCe2S6", "space_group": "C2/m", "share_of_atoms": 0.75, "formation_energy_eV_per_atom": -1.841, "structure_is_from": "Alexandria"}, {"formula": "KCeS2", "space_group": "R-3m", "share_of_atoms": 0.25, "formation_energy_eV_per_atom": -2.144, "structure_is_from": "the Materials Project"}], "energy_above_that_mixture_meV_per_atom": 13}, "notes_on_the_results": {"notes": ["Through its 6 S, Na shares edges with 6 Ce. Through its 6 S, Ce shares edges with 2 Na and 4 Ce. That count leaves out K.", "The magnetic order is undecided, since the lowest states are too close to rank with confidence.", "Any gap is under 0.05 eV. Its Fermi level lies less than 0.1 eV above a gap of about 1.0 eV, with 2 electrons between them for every 32 atoms, and less than 0.1 eV below a gap of about 0.4 eV, with 4 holes between them for every 32 atoms."]}, "run_times": {"relaxation_and_ground_state": ["The learned potential PET-MAD, first guess at the structure, which DFT may not use (16 atoms): 12 s on 4 vCPUs (AMD EPYC).", "r²SCAN+rVV10 single point (16 atoms, 3×3×3 k-mesh, spin-polarised): 3.2 min on 4 vCPUs (Intel Xeon).", "r²SCAN+rVV10 single point, 4 runs (spin-polarised): from 41 s (16 atoms, 5×5×5 k-mesh, light settings) to 2.1 min (16 atoms, 8×8×8 k-mesh) on 16 vCPUs (Intel Xeon), summing to 5.8 min.", "r²SCAN+rVV10 relaxation (16 atoms, 98 k-points, spin-polarised, 4 steps): 27 s on 16 vCPUs (Intel Xeon).", "r²SCAN+rVV10 single point, 7 runs: from 8 s (16 atoms, 5×5×5 k-mesh, light settings) to 3.2 min (16 atoms, 8×8×8 k-mesh, spin-polarised) on 16 vCPUs, summing to 7.6 min.", "r²SCAN+rVV10 relaxation (16 atoms, 8×8×8 k-mesh, spin-polarised, 4 steps): 5.2 min on 16 vCPUs (Intel Xeon).", "r²SCAN+rVV10 single point with band energies (32 atoms, 256 k-points, bands at 35 k-points, spin-polarised): 2.0 min on 16 vCPUs (Intel Xeon).", "Together these used 5.8 vCPU-hours."]}}